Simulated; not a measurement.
{"formula": "IrCu2Zn", "space_group": "I-4m2", "property": "Mössbauer parameters", "of": {"nucleus": "193Ir"}, "method": {"name": "r²SCAN", "program": "dft", "known_error": "These runs use's own PAW data, which differ from the ground state's."}, "notes": ["Spin–orbit coupling is left out, which can move the gradients at and beside Ir. In our tests it moved some heavy elements' by next to nothing, and Bi's in Bi₂Se₃ by over half."], "caution": "The crystal's structure or ground state is in some doubt; see the notes after the results.", "values": {"sites": {"Ir": {"isomer_shift_mm_per_s": -0.44, "quadrupole_splitting_mm_per_s": 0.68, "Vzz_1e21_V_per_m2": 4.41, "asymmetry": 0, "Vzz_axis": "along c"}}}, "structure": {"cell": {"a": 3.786, "c": 7.078}, "sites": [["Ir", "2a", 0, 0, 0], ["Cu", "2b", 0, 0, 0.5], ["Cu", "2c", 0, 0.5, 0.25], ["Zn", "2d", 0, 0.5, 0.75]], "relaxed_in": "r²SCAN", "starting_structure": "a calculated one from the Alexandria database"}, "ground_state": {"method": "r²SCAN", "program": "dft", "energy_above_hull_meV_per_atom": 70, "magnetic_order": "none"}, "notes_on_the_results": {"notes": ["The parameters are for atoms at rest. Velocities are for the γ ray of 73 keV. The splitting has the sign of eQVzz, for the ground level's tabulated quadrupole moment Q of +751 mb (Stone, IAEA, INDC(NDS)-0833, 2021).", "By Löwdin's projections in the DFT code, Ir's d orbitals hold 8.54 electrons, and dxy + dx²−y² − (dxz + dyz)/2 − dz² is −0.09, with z along the axis of Vzz. These counts move charge from anions to cations, so they compare only between sites with like neighbours, and to about 0.03 electron. A positive imbalance makes Vzz more positive, but uneven p orbitals, which aren't counted, often outweigh it.", "The isomer shift is against Ir metal, from the density at the nucleus by a straight line that is fitted to the measured shifts of 7 sites. So few sites make the known error itself unsure, and five of them are complex ions, which we calculated in salts of our own choice.", "The remaining notes are on the crystal's structure and ground state.", "Another structure of this formula, one from Alexandria in space group P4/mmm, lies 54 meV per atom below the crystal."]}, "run_times": {"this_property": ["r²SCAN single point with electric field gradients (4 atoms, 21,296 k-points): 3.7 min on 4 vCPUs (Intel Xeon).", "r²SCAN single point with electric field gradients on a coarser k-mesh as a check (4 atoms, 7,776 k-points): 52 s on 4 vCPUs (Intel Xeon).", "r²SCAN single point (4 atoms, 4,500 k-points): 56 s on 4 vCPUs (Intel Xeon).", "Together these used 22 vCPU-minutes."]}}